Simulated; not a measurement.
{"formula": "MgZn2N2", "space_group": "P-3m1", "property": "point defect", "of": {"defect": "Zn on Mg's site"}, "method": {"name": "HSE06 supercell at one k-point, with the atoms held where r²SCAN left them after a search in PBEsol, and corrected for its size", "program": "VASP 6.6.1, with our DFT code for the band gap and the permittivities, and pydefect 0.10.1 for the correction"}, "notes": ["Charges from +2 to −2 were calculated, in a supercell of 90 atoms whose images lie 9.9 Å apart. There, at one mean-value k-point, away from Γ, VASP relaxed 15 defect structures with PBEsol, and then, with r²SCAN, the best at each charge that the defect held. A relaxation stops, often at its first step in the second functional, once it is predicted to gain under 4 meV more in the first or 8 meV in the second, and that gain is counted. One that runs out of steps may have up to 50 meV left. The size correction (after Kumagai and Oba) uses a static permittivity of 18 to 59 by axis.", "VASP then ran HSE06 on one of the defect's structures and on the perfect cell, with the atoms held. Those are the states that were stable in r²SCAN or might become so, and the hybrid hasn't tested any other charge. The valence-band top is the perfect cell's highest level, moved by r²SCAN's step from its k-point to the true top, and the gap of 1.5 eV is HSE06's by our DFT code.", "An electron that might trap itself beside it wasn't sought. Only the nearest neighbours are listed, so longer bonds may be left out."], "values": {"host_band_gap_eV": 1.45, "stable_charges": [0], "transition_levels": []}, "structure": {"cell": {"a": 3.309, "c": 5.73}, "sites": [["Mg", "1a", 0, 0, 0], ["Zn", "2d", "1/3", "2/3", 0.3476], ["N", "2d", "1/3", "2/3", 0.7665]], "relaxed_in": "r²SCAN", "starting_structure": "a calculated one from the Alexandria database"}, "ground_state": {"method": "r²SCAN", "program": "our DFT code", "energy_above_hull_meV_per_atom": 30, "magnetic_order": "none"}, "notes_on_the_results": {"notes": ["The defect is neutral at every Fermi level, with no level found in the gap. No positive state was found to be stable in the gap. No negative state was found to be stable in the gap.", "Counting from the valence-band top, the study from r²SCAN's energies, in the same gap, has no level in the gap.", "At a charge of 0, it has 6 N at 2.19 to 2.55 Å and 6 Zn at 2.67 to 2.79 Å, where Mg had 6 N at 2.33 Å and 6 Zn at 2.76 Å.", "The remaining notes are on the crystal's structure and ground state.", "At its size, the gap in r²SCAN is typically 20 to 40% too narrow, by our tests, and can be under half the real one."], "on_the_method": {"known_error": "This sort of defect wasn't checked systematically, but donors' levels deeper than 0.1 eV were 0.3 eV from measured ones on average, and anion vacancies' 0.5 eV."}}, "run_times": {"this_property": ["Our DFT code, r²SCAN single point (5 atoms, 196 k-points): 4 s on 4 vCPUs (AMD EPYC).", "Our DFT code, HSE06 single point (5 atoms, 320 k-points): 12 s on 16 vCPUs (AMD EPYC).", "Our DFT code, r²SCAN single point with band energies (5 atoms, 375 k-points, bands at 4 k-points): 5 s on 4 vCPUs (AMD EPYC).", "Our DFT code, r²SCAN DFPT Γ-point phonons, permittivity and Born charges with their ground state (5 atoms, 847 k-points, further k-points of its own for the field's response): 34 s on 4 vCPUs (Intel Xeon 6975P-C).", "pydefect, finite-size charge corrections, 14 runs: 2 to 4 s each on 4 vCPUs (AMD EPYC), summing to 35 s.", "Its runs, timed or not, include those on the perfect crystal, and the semilocal search for the defect's structures."]}}